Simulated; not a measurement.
{"molecule": "ZrF4(CO)", "what": "The cross section and rate for the ionisation of carbonyltetrafluorozirconium by electrons, with its polarisability, in the gas", "formula": "CF4OZr", "ligands": {"CO": "carbonyl"}, "about": "Each species is calculated as one molecule in vacuum, in its lowest form found. Molecules are chosen to fill series, and some have never been made.", "series": ["The ions of MF4(CO), in the gas", "The ions of Zr(CO)X4, in the gas", "The ions of ZrF4L (L neutral), in the gas"], "method": {"structure": "The lowest form found of the neutral, a singlet, from starts that the learned potential OrbMol-v2 proposed. It was relaxed in ωB97X-D3(BJ), in PySCF.", "cross_section": "The binary-encounter-Bethe (BEB) model of Kim and Rudd (Phys. Rev. A 50, 3954), a formula with no fitted constant, on the binding and kinetic energies of Hartree–Fock orbitals from PySCF 2.15.1. Those are in def2-TZVP. The level with the largest share (95%) of the orbital that ωB97X-D3(BJ)'s ion lacks is moved to ωB97M-V's vertical ionisation energy, as is any that lies above that, and the others keep Hartree–Fock's energies, which are often too deep. The rates depend strongly on those levels, so they're rougher than the peak. It's the total over all the ions that a collision gives, but leaves out excitation followed by autoionisation. Orbitals of like energies are listed together. Atoms beyond Ne have that basis uncontracted, and SBKJC core potentials, after Huo and Kim (Chem. Phys. Lett. 319, 576). Ionisation from those cores is left out.", "on_G₀W₀'s_levels": "The same sum, on ωB97X-D3(BJ)'s orbitals in that basis, with their binding energies from PySCF's G₀W₀ (density-fitted, by analytic continuation), and with no level moved. Each estimates a band of the photoelectron spectrum, without spin–orbit coupling, though beyond about 20 eV a real band often breaks up into satellites. Levels that DFT puts deeper than 40 eV only keep DFT's energies, and are marked so. A level's make-up is Löwdin's, in the free atoms' orbitals.", "dipole_and_polarisability": "ωB97M-V without its VV10 term, in PySCF, with all electrons in x2c-TZVPPall and diffuse functions. The polarisability is the electronic part alone, from the dipole in small static fields."}, "checks_against_measurements": ["On 1 measured peak cross section of a transition metal's compound, BEB on Hartree–Fock's levels is off by 0.30 Å² (2.0%), but that is too few to judge. BEB on G₀W₀'s levels is off by 9.7%.", "The rates, and the cross sections away from the peak, aren't checked.", "On 23 measured first photoelectron bands of transition metals' compounds (mostly closed shells), G₀W₀ is off by a mean of 0.25 eV (2.6%) and at most 0.7 eV, which passes the limit of 5% that was set beforehand. Their deeper levels aren't checked.", "On 16 measured polarisabilities (of hydrides, halides, three metallocenes and OsO4), ωB97M-V is off by a mean of 0.31 Å³ (3.6%), which passes the limit of 6% that was set beforehand, as do its trends. It had no case like this one, so this counts as unchecked."], "vertical_ionisation_energy_eV": {"ωB97M-V": 14.14, "PBE0-D3(BJ)": 13.61, "r²SCAN-D4": 13.03, "B2GP-PLYP-D3(BJ)": 14.07, "CCSD(T)": 14.44}, "Hartree–Fock_orbitals_[binding_eV,kinetic_eV,electrons]": [[16.6, 67.3, 2, "moved to the ionisation energy"], [17.3, 83.5, 10], [17.6, 79.3, 2], [18.3, 75.7, 6], [18.6, 78.3, 4], [18.8, 55.2, 4], [19.0, 66.9, 2], [23.2, 72.1, 2], [40.3, 89.3, 6], [42.3, 106.0, 2], [42.9, 79.1, 2], [45.9, 59.4, 6], [71.5, 27.8, 2], [310.7, 436.2, 2], [563.8, 794.4, 2], [715.2, 1013.4, 8]], "BEB_cross_section_Å²": {"15 eV": 0.0305, "20 eV": 0.741, "30 eV": 3.59, "50 eV": 6.81, "70 eV": 8.34, "100 eV": 9.14, "200 eV": 8.56, "500 eV": 5.72, "1000 eV": 3.66}, "its_peak": {"eV": 119, "Å²": 9.23}, "BEB_rate_coefficient_for_Maxwellian_electrons_m³_per_s": {"kT = 2 eV": {"value": 1.2e-17, "with_the_methods'_highest_and_lowest_ionisation_energies": [1.2e-17, 1.8e-17]}, "kT = 3 eV": {"value": 2.6e-16, "with_the_methods'_highest_and_lowest_ionisation_energies": [2.5e-16, 3.1e-16]}, "kT = 5 eV": {"value": 3.6e-15, "with_the_methods'_highest_and_lowest_ionisation_energies": [3.6e-15, 3.9e-15]}, "kT = 10 eV": {"value": 3.3e-14, "with_the_methods'_highest_and_lowest_ionisation_energies": [3.3e-14, 3.5e-14]}}, "on_G₀W₀'s_levels": {"G₀W₀_levels_[binding_eV,kinetic_eV,electrons,make-up]": [[14.5, 78.4, 2, "74% F 2p"], [14.9, 85.3, 10, "98% F 2p"], [15.4, 82.1, 2, "85% F 2p"], [16.0, 76.6, 10, "83% F 2p"], [16.9, 56.9, 2, "39% F 2p"], [18.2, 55.7, 4, "69% O 2p, 27% C 2p"], [21.0, 72.7, 2, "61% O 2p, 21% O 2s"], [35.2, 102.4, 6, "78% F 2s"], [36.3, 107.3, 2, "90% F 2s"], [37.0, 80.3, 2, "57% O 2s"], [40.2, 47.4, 6, "81% Zr 4p", "DFT's"], [62.7, 27.8, 2, "97% Zr 4s", "DFT's"], [284.1, 435.4, 2, "99% C 1s", "DFT's"], [527.1, 793.7, 2, "100% O 1s", "DFT's"], [673.5, 1012.9, 8, "100% F 1s", "DFT's"]], "BEB_cross_section_Å²": {"15 eV": 0.0249, "20 eV": 1.67, "30 eV": 5.03, "50 eV": 8.69, "70 eV": 10.3, "100 eV": 11.1, "200 eV": 10.1, "500 eV": 6.64, "1000 eV": 4.22}, "its_peak": {"eV": 111, "Å²": 11.1}, "BEB_rate_coefficient_for_Maxwellian_electrons_m³_per_s": {"kT = 2 eV": 3e-17, "kT = 3 eV": 5.2e-16, "kT = 5 eV": 6e-15, "kT = 10 eV": 4.7e-14}, "agreement": "Its first level, at 14.54 eV, is 3% above ωB97M-V's vertical ionisation energy. Its peak is 20% above that on Hartree–Fock's levels, and its rate at kT = 3 eV is 102% above theirs."}, "in_ωB97M-V": {"dipole_moment_D": 2.3, "mean_polarisability_Å³": 7.16}, "atoms_in_ωB97X-D3(BJ)_Å": "Zr 0.000 0.000 0.000; F -1.195 -1.452 -0.345; F 1.841 -0.502 0.120; F -0.084 1.042 -1.586; F -0.585 1.203 1.366; C 0.109 -1.495 2.275; O 0.144 -2.111 3.209", "run_times": ["ωB97X-D3(BJ) relaxations of a neutral species, with its vibrations, and its single points in four functionals and with spin–orbit coupling, and its ions at that structure, its Hartree–Fock orbitals and its dipole in small fields, in PySCF (7 atoms): 556 s on 8 vCPUs (AMD EPYC).", "ωB97X-D3(BJ) single points of a neutral and its cation, with the neutral's Hartree–Fock orbitals and G0W0 levels, in PySCF (7 atoms): 84 s on 4 vCPUs (Intel Xeon)."]}